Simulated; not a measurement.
{"formula": "Gd3Ru4Si12", "space_group": "Cmce", "property": "relaxed structure and formation energy", "method": {"name": "r²SCAN", "program": "dft", "known_error": "On alloys and other crystals with few anions or none in our tests, it missed measured formation enthalpies by 0.05 eV per atom and volumes by 1.5% on average. Its competing phases and elements may have used any of our builds. Put on one zero, their energies agreed within 0.13 meV per atom in nine of ten, but about one magnetic run in fifty ended in another state."}, "notes": ["A learned potential took the relaxation's first steps, and DFT finished it. No distortion of lower symmetry was looked for, except any that an order of spins or orbitals brings, so the crystal may be unstable against one.", "The hull is built from a list of measured and predicted phases of these elements, in the same method. Most of those were relaxed by a learned potential and then loosely by DFT, which in a few left the potential's cell as it was.", "In our tests the cohesive energies of 22 transition metals missed by 0.4 eV per atom on average, and a compound carries its elements' errors in proportion.", "The states at the Fermi level are averaged over about 0.1 eV.", "A label such as Gd1 counts that element's sites, in the structure's order.", "The formation energy is relative to ferromagnetic hcp Gd, hcp Ru and diamond Si.", "Our list of phases has no other structure of this formula, so none was compared.", "r²SCAN can choose the wrong magnetic order in a metal."], "caution": "Some of these results are doubtful; see the notes after them.", "values": {"formation_energy_eV_per_atom": -0.64, "energy_above_hull_meV_per_atom": 10, "cohesive_energy_eV_per_atom": 5.55, "band_gap_eV": 0.0, "states_at_fermi_level_per_eV_per_atom": 0.19, "unenhanced_sommerfeld_coefficient_mJ_per_K2_per_mol_of_atoms": 0.44, "density_g_per_cm3": 6.58, "volume_Å3_per_atom": 16.12, "magnetic_order": "antiferromagnetic", "kind_of_order_is_decided_in_this_method": false, "net_moment_μB_per_formula_unit": 0.0, "dimensions_of_bonding": 3, "is_polar": false, "nearest_neighbours_Å": {"Ru–Si": 2.33, "Gd–Si": 2.97}, "neighbours": {"Gd1": "12 Si (4 at 3.04 and 8 at 3.10 Å) and 6 Ru (2 at 3.11 and 4 at 3.21 Å)", "Gd2": "12 Si at 2.97 to 3.22 Å and 4 Ru (2 at 3.23 and 2 at 3.27 Å)", "Ru1": "5 Si (1 at 2.33 and 4 at 2.42 Å) and 5 Gd (1 at 3.11, 2 at 3.23 and 2 at 3.27 Å)", "Ru2": "7 Si (1 at 2.39, 2 at 2.40 and 4 at 2.52 Å), 1 Ru at 2.92 Å and 2 Gd at 3.21 Å", "Si1": "1 Ru at 2.33 Å, 4 Si at 2.47 Å and 4 Gd (2 at 2.97 and 2 at 3.01 Å)", "Si2": "3 Ru (1 at 2.39 and 2 at 2.40 Å), 4 Si at 2.62 Å and 2 Gd at 3.04 Å", "Si3 and Si4": "2 Ru at 2.42 to 2.52 Å, 4 Si at 2.47 to 2.67 Å and 3 Gd at 3.10 to 3.22 Å [2 more Si at 3.14 to 3.15 Å]"}, "lowest_mixture_of_other_formulas": [{"formula": "RuSi2", "space_group": "Cmce", "share_of_atoms": 0.529, "formation_energy_eV_per_atom": -0.566, "structure_is_from": "the Materials Project"}, {"formula": "Gd10Si17", "space_group": "Imm2", "share_of_atoms": 0.334, "formation_energy_eV_per_atom": -0.691, "structure_is_by_analogy": true}, {"formula": "GdRuSi2", "space_group": "P2_1/m", "share_of_atoms": 0.136, "formation_energy_eV_per_atom": -0.876, "structure_is_by_analogy": true}], "energy_above_that_mixture_meV_per_atom": 10}, "structure": {"cell": {"a": 18.483, "b": 8.14, "c": 8.142}, "sites": [["Gd", "4a", 0, 0, 0], ["Gd", "8e", 0.25, 0.2467, 0.25], ["Ru", "8d", 0.1685, 0, 0], ["Ru", "8f", 0, 0.1266, 0.6267], ["Si", "8d", 0.2944, 0, 0], ["Si", "8f", 0, 0.1658, 0.3343], ["Si", "16g", 0.1171, 0.0044, 0.7268], ["Si", "16g", 0.1171, 0.2269, 0.5052]], "relaxed_in": "r²SCAN", "before_relaxation": {"source": "a calculated one from the Open Quantum Materials Database", "space_group": "Cmce", "cell": {"a": 18.581, "b": 8.165, "c": 8.169}, "sites": [["Gd", "4a", 0, 0, 0], ["Gd", "8e", 0.25, 0.2469, 0.25], ["Ru", "8d", 0.1691, 0, 0], ["Ru", "8f", 0, 0.1265, 0.6268], ["Si", "8d", 0.2948, 0, 0], ["Si", "8f", 0, 0.167, 0.3333], ["Si", "16g", 0.1171, 0.005, 0.7282], ["Si", "16g", 0.117, 0.2279, 0.5058]]}}, "notes_on_the_results": {"notes": ["The relaxed crystal is itself among the listed phases, one built by analogy with a form of Tb₃Ru₄Si₁₂.", "The magnetic order is undecided, since the lowest states are too close to rank with confidence."]}, "run_times": {"relaxation_and_ground_state": ["The learned potential PET-OMat, first guess at the structure, which DFT may not use (38 atoms): 12 s on 4 vCPUs (AMD EPYC).", "r²SCAN single point, 21 runs (spin-polarised): from 12 s (38 atoms, 16 k-points) to 2.5 min (76 atoms, 72 k-points) on 16 vCPUs (AMD EPYC), summing to 20 min.", "r²SCAN relaxation (38 atoms, 64 k-points, spin-polarised, 6 steps): 47 s on 16 vCPUs (AMD EPYC).", "r²SCAN single point with band energies (76 atoms, 72 k-points, bands at 70 k-points, spin-polarised): 9.2 min on 16 vCPUs (AMD EPYC).", "Together these used 8.1 vCPU-hours."]}}